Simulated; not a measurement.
{"formula": "KAg3HfS4", "space_group": "P-43m", "property": "refractive index and optical absorption", "method": {"name": "r²SCAN+rVV10 by independent particles, moved to HSE06's gap, without excitons, local fields, phonons or spin–orbit coupling", "program": "dft", "known_error": "In our tests on 54 crystals with direct gaps over 1.2 eV, it missed the refractive index measured below the gap by 3% on average, while Abbe numbers were about a quarter too high, and absorption near the edge was often only half the measured."}, "notes": ["The onsets share the error of HSE06's gap. In our tests on nine compounds of Cu with an early transition metal, HSE06 was usually too wide, by 0.3 eV on average, and in two such oxides of Ag it was within 0.25.", "The remaining notes are on the crystal's structure and ground state.", "r²SCAN+rVV10 puts Cu's and Ag's filled d levels too high, so such a compound's gap is typically 0.6 to 1.1 eV too narrow, and can close."], "caution": "Some of these results are doubtful; see the notes after them.", "structure": {"cell": {"a": 6.214}, "sites": [["K", "1a", 0, 0, 0], ["Ag", "3c", 0, 0.5, 0.5], ["Hf", "1b", 0.5, 0.5, 0.5], ["S", "4e", 0.278, 0.278, 0.278]], "relaxed_in": "r²SCAN+rVV10", "starting_structure": "a calculated one, made by putting other elements into a structure from the Materials Project or the Crystallography Open Database and relaxing it with the learned potential PET-OMat"}, "values": {"refractive_index_at_long_wavelengths": 2.17, "electronic_permittivity": 4.73, "refractive_index_at_589_nm": 2.28, "abbe_number": null, "onset_of_direct_absorption_at_1_per_μm_eV": 3.14, "onset_above_band_gap_eV": 0.72, "onset_of_direct_absorption_at_10_per_μm_eV": 4.27, "direct_absorption_at_589_nm_per_μm": 0, "efficiency_of_an_ideal_solar_cell_0.5_μm_thick_by_direct_absorption_percent": 2.3}, "ground_state": {"method": "r²SCAN+rVV10", "program": "dft", "energy_above_hull_meV_per_atom": 70, "magnetic_order": "none"}, "notes_on_the_results": {"notes": ["Every transition is moved up by 0.86 eV, which makes the least direct gap 3.13 eV, as in HSE06. The band gap in HSE06 is 2.42 eV, and without phonons nothing is absorbed between the two.", "The transition across r²SCAN+rVV10's least direct gap, at Γ, is allowed: its Kane energy 2|p|²/m is 3.62 eV, as a mean over polarisations. That is summed over the 3 transitions within about 0.03 eV of the lowest.", "Up to 10 eV, the mean ε₂, smoothed by 0.1 eV, has peaks of 9.9 at 5.1 eV, 4.7 at 7.4 eV and 6.3 at 8.5 eV.", "The index rises by 0.0899 from 656 to 486 nm, for an Abbe number of 14.2, which doesn't count, since with phonons the crystal would absorb some of that light across its indirect gap.", "Sunlight (AM1.5G) offers 7.2 mA/cm² above the band gap of 2.42 eV, of which a film 500 nm thick on a mirror, with no reflection at its front, absorbs 1.2 by direct transitions. With only the radiative loss of a perfect absorber with that gap, a film's efficiency would be 2.3%. With so indirect a gap a real film also absorbs with a phonon's help, as silicon does, and could be far more efficient.", "Spin–orbit coupling, which is left out, narrows the least direct gap by 0.07 eV, and may move the onsets by as much."]}, "run_times": {"this_property": ["HSE06 single point with band energies (9 atoms, 54 k-points, bands at 1 k-point): 25 s on 16 vCPUs (Intel Xeon).", "r²SCAN+rVV10 single point with independent-particle optics (9 atoms, 5×5×5 k-mesh, 107 bands, k·p interpolation between the k-points): 33 s on 4 vCPUs (Intel Xeon).", "r²SCAN+rVV10 single point with independent-particle optics (9 atoms, 5×5×5 k-mesh, 1 k-point for the optics, 22 empty bands): 21 s on 4 vCPUs (Intel Xeon).", "Together these used 10 vCPU-minutes."]}}